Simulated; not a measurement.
{"formula": "CsNdZnSe3", "space_group": "Cmcm", "property": "electric field gradients and quadrupole couplings", "method": {"name": "r²SCAN+rVV10", "program": "our DFT code", "known_error": "In our tests on 74 crystals, 83 quadrupole couplings of various elements lay typically 10% from the measured ones, and within 25% four times in five, though small ones can be far off."}, "notes": ["The gradients are for atoms at rest. Vzz is the tensor's principal value of largest size. A coupling is the size of eQVzz/h, for the isotope's tabulated quadrupole moment Q (Stone, IAEA, INDC(NDS)-0833, 2021). A site's number counts its element's sites in the structure's order.", "Any hyperfine field from the 4f moments of Nd is left out.", "The remaining notes are on the crystal's structure and ground state.", "Nd is calculated as trivalent, with its 4f electrons held in the core, so their moment and levels are left out. Its PAW file is pslibrary's, regenerated with an added f projector that was set by agreement with VASP.", "The gap in r²SCAN+rVV10 is usually too narrow, but the 4f levels that are left out, above all Pr's and Tb's, can really lie inside a wide gap, and make the real one narrower still."], "structure": {"cell": {"a": 4.229, "b": 15.744, "c": 11.227}, "sites": [["Cs", "4c", 0, 0.2597, 0.25], ["Nd", "4a", 0, 0, 0], ["Zn", "4c", 0, 0.5411, 0.25], ["Se", "4c", 0, 0.9457, 0.25], ["Se", "8f", 0, 0.3778, 0.5656]], "relaxed_in": "r²SCAN+rVV10", "starting_structure": "a calculated one from the Open Quantum Materials Database"}, "values": {"sites": {"Cs": {"Vzz_1e21_V_per_m2": 4.02, "asymmetry": 0.68, "isotope": "133Cs", "quadrupole_coupling_size_MHz": 0.334, "highest_NQR_line_MHz": 0.068}, "Nd": {"Vzz_1e21_V_per_m2": null}, "Zn": {"Vzz_1e21_V_per_m2": -4.22, "asymmetry": 0.2, "Vzz_axis": "along c", "isotope": "67Zn", "quadrupole_coupling_size_MHz": 12.4, "highest_NQR_line_MHz": 3.7}, "Se1": {"Vzz_1e21_V_per_m2": 13.4, "asymmetry": 0.66}, "Se2": {"Vzz_1e21_V_per_m2": 17.1, "asymmetry": 0.09}}}, "ground_state": {"method": "r²SCAN+rVV10", "program": "our DFT code", "energy_above_hull_meV_per_atom": 0, "magnetic_order_without_4f_moments": "none"}, "notes_on_the_results": {"notes": ["In 10²¹ V/m², Vzz comes out as +5.05 (asymmetry 0.10) at Nd. That isn't given as a value, since the 4f electrons are frozen as a round shell, which leaves out their own gradient."]}, "run_times": {"this_property": ["Our DFT code, r²SCAN+rVV10 single point with electric field gradients (12 atoms, 120 k-points): 51 s on 4 vCPUs (Intel Xeon)."]}}